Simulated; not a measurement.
{"material": "amorphous SiO₂/largely crystalline HfO₂ with an oxide layer of 50% Be and 50% Ce", "family": "dipole layers between amorphous silica and largely crystalline hafnia", "design": {"dopant": "Be", "codopant": "Ce", "share": 50}, "added_cations_1e14_per_cm2": {"Be": 3.63, "Ce": 3.63}, "method": "Learned potentials made this structure. NEP89 quenched the two films, and PET-MAD relaxed them, and then, with every mass set to 25 u, melted the middle of the stack at 5000 K, held it at 3200 K for 4.5 ps, cooled it to 1400 K in 9 ps and then to 100 K, and relaxed it. r²SCAN at 500 eV (PAW, Γ point, dipole correction) then relaxed it for up to 12 steps, towards 0.12 eV/Å. Atoms tagged 0 stayed where the potentials put them, and those tagged 2 moved as one body. The undoped stacks' and crystalline oxides' values were calculated beforehand in the DFT code, with the same PAW files. A threshold shift is the vacuum step of a blank, which is the same stack with a layer of HfO₂, less this stack's.", "check_against_measurements": "This method missed its check: for six elements, differences between mean shifts were 0.32 V off, where 0.25 was allowed and predicting no change gives 0.44. That supports a large change's direction, and not its size. The other quantities are unchecked. No measured shift was compared for Be. No measured shift was compared for Ce.", "limits": "There is no silicon channel, gate metal or fixed charge, and the layer was put at the interface by hand. The potentials have no explicit long-range electrostatics. PET-MAD's energies favour large dipoles more than r²SCAN's do, so it probably exaggerates differences between layers. The slab's free faces can set its gap. The melt's height is fixed by an assumed volume for each oxide, which the added thickness mostly repeats.", "note": "This is one small glass. Its step scatters from glass to glass by 0.6 to 1.2 V, depending on the layer, so only the mean of many is a prediction. A state's shares are as the DFT code divides it among the atoms, and another division would give other shares.", "zero_of_the_shifts": "The blank only adds HfO₂ to HfO₂, which should shift nothing, yet its vacuum step lies 0.26 ± 0.05 V from that of the stack with no layer, for an unknown cause. So the zero of these shifts is unsure by about that much, and those from the blank were mostly more negative than the measured ones.", "threshold_shift_of_all_cells_V": {"mean": -0.338, "standard_error": 0.061, "cells": 125, "mean_from_the_stack_with_no_layer": -0.088}, "r2SCAN": {"vacuum_step_hafnia_less_silica_eV": -1.486, "slab_gap_eV": 1.248, "highest_filled_state_shares": {"Si": 0.0, "O": 0.94, "Hf": 0.06, "Ce": 0.0, "Be": 0.0}, "lowest_empty_state_shares": {"Si": 0.0, "O": 0.05, "Hf": 0.0, "Ce": 0.95, "Be": 0.0}, "threshold_shift_V": 0.082, "largest_force_left_eV_per_angstrom": 0.095, "dopants": {"Be": {"effective_coordination_number": 2.76, "oxygen_bond_angstrom": 1.542, "share_of_its_oxygens_on_Si": 1.0, "share_of_its_oxygens_on_Hf": 0.08}, "Ce": {"effective_coordination_number": 4.56, "oxygen_bond_angstrom": 2.227, "share_of_its_oxygens_on_Si": 0.63, "share_of_its_oxygens_on_Hf": 0.42}}, "Si_O_Si_bridges": 36, "oxygens_on_one_Si": 24, "O_O_bonds": 0}, "structure_from_the_learned_potentials": {"cell_angstrom": [10.5, 10.5, 28.0], "elements": "Si O Si O O Si Si O Si O O O O Si O Si O O O O Si O Si O O Si Si Si O O O O Si O O Si O O O Si O O O Si O Si O O O O O O O Si Si O O O O O O O Si Si Si O Si O O Si O O O Hf O O O Hf Hf O Hf O O O O O O O O O O Hf O O O Hf O O O Hf O O O O O Hf O O O Hf O Hf O Hf Hf O Hf O O O O O Hf Hf O Hf Hf O O O Hf O Hf Hf O O Hf O O O Hf O Hf Hf O O Ce O O O O O O Be O Be Ce Be O O O Ce Ce Be", "tags": "00001100011011111111101000011110101011010100110101001100111000000000110012211121221212212221111111212211222122122122121112221111221221122122211111111111111111111111", "positions_angstrom": [[4.75, 7.036, 8.474], [2.42, 5.132, 5.728], [0.911, 1.338, 5.993], [9.968, 1.146, 5.224], [9.486, 4.495, 12.182], [7.161, 5.523, 9.128], [4.015, 5.354, 6.106], [6.361, 6.863, 8.684], [9.177, 10.267, 5.657], [2.021, 8.707, 9.531], [5.827, 0.589, 11.908], [8.077, 5.046, 7.827], [0.059, 2.122, 11.855], [4.417, 0.458, 11.103], [6.138, 4.556, 9.861], [2.331, 0.922, 16.238], [3.288, 4.495, 10.009], [7.802, 8.939, 10.211], [4.613, 0.923, 9.536], [4.113, 7.167, 9.93], [1.92, 4.702, 9.248], [4.184, 5.686, 7.715], [3.068, 8.155, 10.664], [8.884, 2.545, 7.939], [4.571, 6.675, 5.318], [6.017, 2.934, 6.081], [1.333, 4.062, 6.322], [7.095, 0.142, 12.805], [3.975, 9.38, 11.198], [8.224, 6.171, 10.286], [4.722, 4.808, 12.1], [9.097, 10.41, 7.297], [0.317, 3.756, 11.71], [2.568, 8.235, 5.337], [3.271, 1.016, 12.13], [8.727, 3.839, 6.965], [8.375, 0.486, 11.776], [7.161, 1.04, 9.401], [7.56, 3.459, 5.876], [8.815, 7.748, 10.416], [10.188, 4.301, 6.328], [7.164, 0.942, 14.191], [1.618, 2.688, 5.487], [0.97, 7.788, 8.69], [1.518, 6.262, 8.874], [9.971, 0.727, 11.367], [4.386, 8.223, 7.414], [0.298, 9.969, 11.963], [6.209, 0.022, 7.333], [9.796, 0.659, 9.736], [0.701, 8.116, 7.155], [10.209, 9.089, 5.136], [0.711, 4.114, 10.189], [0.004, 7.393, 15.11], [6.171, 10.5, 5.703], [0.667, 1.459, 7.593], [10.034, 7.913, 9.393], [7.307, 5.763, 12.841], [6.027, 3.709, 14.11], [5.818, 1.536, 5.241], [7.659, 10.104, 5.127], [1.819, 3.884, 7.843], [4.148, 8.184, 5.791], [5.887, 1.155, 8.442], [1.2, 8.951, 5.851], [4.926, 4.071, 5.688], [9.696, 1.158, 8.183], [5.078, 9.391, 5.201], [1.472, 4.093, 12.818], [5.867, 5.038, 13.213], [1.77, 10.483, 5.863], [5.759, 2.565, 7.651], [6.868, 10.003, 17.266], [4.464, 2.614, 22.449], [0.463, 9.618, 20.861], [1.995, 2.322, 17.053], [4.628, 3.138, 16.823], [5.524, 9.892, 18.768], [7.13, 7.864, 21.346], [8.855, 7.437, 15.332], [4.466, 6.113, 22.448], [3.32, 0.865, 22.871], [2.783, 4.515, 15.154], [5.763, 7.862, 22.818], [1.77, 4.29, 19.174], [0.466, 6.116, 20.86], [5.714, 9.616, 20.862], [0.544, 6.028, 14.418], [0.511, 4.364, 22.815], [8.24, 2.614, 21.057], [8.242, 6.114, 21.055], [7.794, 7.992, 17.276], [7.06, 9.06, 13.11], [9.345, 7.538, 11.966], [4.414, 4.471, 18.888], [5.214, 6.356, 18.66], [9.814, 2.171, 17.008], [6.984, 0.986, 19.291], [8.57, 4.364, 22.868], [0.406, 5.945, 18.62], [5.711, 2.615, 20.862], [3.322, 7.865, 22.87], [7.114, 2.566, 17.206], [9.101, 6.478, 17.978], [0.46, 2.613, 20.858], [9.715, 2.613, 22.445], [3.319, 4.365, 22.873], [1.37, 7.863, 19.086], [5.761, 4.363, 22.818], [9.718, 9.613, 22.449], [6.389, 8.031, 15.875], [9.715, 6.113, 22.446], [0.514, 0.865, 22.817], [8.151, 4.554, 17.623], [1.879, 4.364, 21.344], [2.992, 9.615, 21.058], [5.58, 2.73, 18.715], [5.714, 6.114, 20.861], [4.306, 8.341, 18.268], [1.65, 0.892, 19.289], [8.929, 4.427, 15.718], [8.572, 0.866, 22.873], [4.466, 9.614, 22.447], [7.129, 0.864, 21.347], [0.327, 8.59, 14.039], [0.534, 9.783, 18.76], [7.037, 7.456, 14.193], [0.82, 7.539, 16.532], [2.989, 2.615, 21.06], [2.993, 6.113, 21.058], [8.367, 0.873, 17.746], [5.762, 0.866, 22.82], [1.878, 0.864, 21.343], [2.997, 4.266, 17.3], [1.958, 10.046, 17.134], [8.241, 9.615, 21.064], [1.88, 7.864, 21.344], [4.494, 1.017, 18.589], [8.572, 7.861, 22.872], [0.513, 7.866, 22.816], [7.128, 4.364, 21.344], [6.782, 7.935, 19.128], [2.776, 8.098, 16.798], [0.46, 2.542, 18.682], [5.261, 6.315, 14.064], [3.496, 6.24, 17.309], [5.673, 2.041, 15.317], [9.7, 0.907, 19.204], [1.387, 0.868, 14.886], [9.692, 4.21, 18.9], [3.039, 8.353, 14.878], [3.807, 0.735, 15.558], [2.414, 7.522, 12.006], [8.584, 5.66, 11.906], [9.345, 9.435, 17.624], [10.272, 8.607, 12.603], [0.264, 3.864, 15.148], [4.712, 4.591, 10.532], [6.981, 4.212, 19.268], [0.945, 4.847, 16.967], [6.64, 5.969, 17.359], [2.347, 10.019, 13.481], [2.811, 5.759, 13.496], [7.814, 10.448, 10.157]]}, "structure_after_r2SCAN": {"cell_angstrom": [10.5, 10.5, 28.0], "elements": "Si O Si O O Si Si O Si O O O O Si O Si O O O O Si O Si O O Si Si Si O O O O Si O O Si O O O Si O O O Si O Si O O O O O O O Si Si O O O O O O O Si Si Si O Si O O Si O O O Hf O O O Hf Hf O Hf O O O O O O O O O O Hf O O O Hf O O O Hf O O O O O Hf O O O Hf O Hf O Hf Hf O Hf O O O O O Hf Hf O Hf Hf O O O Hf O Hf Hf O O Hf O O O Hf O Hf Hf O O Ce O O O O O O Be O Be Ce Be O O O Ce Ce Be", "tags": "00001100011011111111101000011110101011010100110101001100111000000000110012211121221212212221111111212211222122122122121112221111221221122122211111111111111111111111", "positions_angstrom": [[4.75, 7.036, 8.474], [2.42, 5.132, 5.728], [0.911, 1.338, 5.993], [9.968, 1.146, 5.224], [9.498, 4.577, 12.196], [7.172, 5.531, 9.117], [4.015, 5.354, 6.106], [6.361, 6.863, 8.684], [9.177, 10.267, 5.657], [2.025, 8.783, 9.444], [5.735, 0.826, 11.902], [8.077, 5.046, 7.827], [0.001, 2.217, 11.797], [4.372, 0.608, 11.032], [6.15, 4.562, 9.852], [2.29, 1.371, 15.954], [3.278, 4.523, 10.018], [7.787, 8.955, 10.113], [4.575, 0.96, 9.459], [4.125, 7.268, 9.931], [1.926, 4.725, 9.222], [4.184, 5.686, 7.715], [3.068, 8.294, 10.593], [8.884, 2.545, 7.939], [4.571, 6.675, 5.318], [6.017, 2.934, 6.081], [1.333, 4.062, 6.322], [7.035, 0.31, 12.72], [3.931, 9.528, 11.196], [8.246, 6.2, 10.268], [4.727, 4.998, 12.025], [9.097, 10.41, 7.297], [0.302, 3.831, 11.65], [2.568, 8.235, 5.337], [3.177, 1.244, 11.934], [8.727, 3.839, 6.965], [8.342, 0.553, 11.711], [7.134, 1.064, 9.423], [7.56, 3.459, 5.876], [8.808, 7.792, 10.39], [10.188, 4.301, 6.328], [7.214, 1.097, 14.1], [1.618, 2.688, 5.487], [0.97, 7.788, 8.69], [1.56, 6.29, 8.87], [9.927, 0.819, 11.319], [4.386, 8.223, 7.414], [0.318, 10.095, 11.857], [6.209, 0.022, 7.333], [9.763, 0.665, 9.714], [0.701, 8.116, 7.155], [10.209, 9.089, 5.136], [0.671, 4.187, 10.134], [0.036, 7.618, 14.936], [6.171, 10.5, 5.703], [0.667, 1.459, 7.593], [10.055, 7.914, 9.406], [7.309, 5.915, 12.737], [6.081, 3.836, 13.926], [5.818, 1.536, 5.241], [7.659, 10.104, 5.127], [1.819, 3.884, 7.843], [4.148, 8.184, 5.791], [5.887, 1.155, 8.442], [1.2, 8.951, 5.851], [4.926, 4.071, 5.688], [9.696, 1.158, 8.183], [5.078, 9.391, 5.201], [1.468, 4.174, 12.73], [5.882, 5.213, 13.135], [1.77, 10.483, 5.863], [5.759, 2.565, 7.651], [6.896, 10.552, 16.931], [4.544, 3.165, 22.139], [0.543, 10.169, 20.55], [2.041, 2.769, 16.76], [4.683, 3.569, 16.539], [5.6, 10.387, 18.473], [7.209, 8.415, 21.036], [8.89, 7.739, 15.124], [4.546, 6.664, 22.138], [3.4, 1.416, 22.56], [2.848, 4.854, 14.942], [5.842, 8.414, 22.508], [1.846, 4.82, 18.882], [0.545, 6.667, 20.55], [5.794, 10.168, 20.552], [0.577, 6.279, 14.201], [0.59, 4.915, 22.505], [8.319, 3.165, 20.747], [8.322, 6.666, 20.745], [7.86, 8.513, 16.989], [6.923, 9.216, 12.891], [9.339, 7.686, 11.945], [4.481, 4.945, 18.595], [5.276, 6.831, 18.381], [9.868, 2.663, 16.677], [7.05, 1.485, 18.99], [8.65, 4.915, 22.558], [0.467, 6.459, 18.276], [5.791, 3.166, 20.552], [3.402, 8.416, 22.56], [7.171, 3.045, 16.938], [9.131, 6.992, 17.737], [0.54, 3.164, 20.547], [9.795, 3.164, 22.135], [3.399, 4.916, 22.563], [1.484, 8.416, 18.742], [5.841, 4.914, 22.508], [9.798, 10.164, 22.138], [6.441, 8.517, 15.605], [9.794, 6.664, 22.135], [0.593, 1.416, 22.507], [8.193, 5.097, 17.355], [1.958, 4.916, 21.034], [3.072, 10.166, 20.748], [5.653, 3.228, 18.432], [5.794, 6.665, 20.551], [4.365, 8.825, 18.016], [1.71, 1.439, 18.98], [8.881, 4.885, 15.446], [8.652, 1.417, 22.562], [4.546, 10.166, 22.137], [7.208, 1.415, 21.037], [0.394, 8.836, 13.921], [0.567, 10.348, 18.493], [7.043, 7.67, 14.033], [0.846, 7.773, 16.364], [3.069, 3.166, 20.749], [3.072, 6.664, 20.748], [8.424, 1.379, 17.443], [5.842, 1.417, 22.509], [1.958, 1.415, 21.033], [3.06, 4.708, 17.026], [1.922, 10.513, 16.857], [8.32, 10.166, 20.754], [1.96, 8.415, 21.034], [4.58, 1.505, 18.217], [8.651, 8.413, 22.562], [0.592, 8.417, 22.506], [7.208, 4.915, 21.034], [6.856, 8.476, 18.815], [2.769, 8.543, 16.695], [0.522, 3.108, 18.377], [5.285, 6.486, 13.989], [3.518, 6.695, 17.065], [5.704, 2.232, 15.214], [9.753, 1.468, 18.894], [1.302, 1.317, 14.644], [9.74, 4.736, 18.619], [3.043, 8.839, 14.768], [3.733, 1.121, 15.236], [2.336, 7.67, 11.895], [8.564, 5.701, 11.849], [9.391, 9.948, 17.337], [10.329, 8.742, 12.494], [0.179, 4.124, 14.922], [4.723, 4.626, 10.492], [7.019, 4.757, 18.964], [0.946, 5.151, 16.71], [6.679, 6.479, 17.057], [2.294, 10.319, 13.359], [2.825, 5.907, 13.233], [7.83, 10.451, 10.091]]}, "run_times": ["melt and quench of 2 cells with the learned potential PET-MAD, 64 runs (164 atoms): 2,115 to 5,025 s each on 4 vCPUs (AMD EPYC, Intel Xeon).", "r²SCAN relaxation, 128 runs (164 atoms): 393 to 2,494 s each on 16 vCPUs (AMD EPYC, Intel Xeon).", "HSE06 single point, 4 runs (164 atoms): 397 to 763 s each on 16 vCPUs (AMD EPYC)."]}